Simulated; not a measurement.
{"formula": "MgRh2PdC", "space_group": "P4/mmm", "property": "plasma frequency and Fermi velocity", "method": {"name": "r²SCAN", "program": "The DFT code and BoltzTraP2 26.3.1", "known_error": "In our tests on 28 metals, its plasma frequencies missed the measured ones by 13% in the median and were mostly too high, most of all in the magnets Fe and FeSn, at 1.7 and 2.6 times the measured."}, "notes": ["BoltzTraP2 interpolated the bands from 693 irreducible k-points. The sums over the Fermi surface are at 300 K, without spin–orbit coupling. The plasma frequency is Drude's, unscreened. All electrons are taken to have one mean free path λ, which isn't calculated. Correlations that make electrons heavier are left out."], "structure": {"cell": {"a": 4.016, "c": 4.165}, "sites": [["Mg", "1a", 0, 0, 0], ["Rh", "2e", 0, 0.5, 0.5], ["Pd", "1c", 0.5, 0.5, 0], ["C", "1d", 0.5, 0.5, 0.5]], "relaxed_in": "r²SCAN", "starting_structure": "a calculated one from the Alexandria database"}, "values": {"plasma_frequency_eV": 2.27, "rms_fermi_velocity_1e5_m_per_s": 4.13, "resistivity_times_mean_free_path_1e-16_ohm_m2": 46.7, "lowest_plasma_frequency_eV": 2.1, "highest_plasma_frequency_eV": 2.57, "resistivity_times_mean_free_path_along_best_axis_1e-16_ohm_m2": 45.6, "resistivity_times_mean_free_path_along_worst_axis_1e-16_ohm_m2": 49.0}, "ground_state": {"method": "r²SCAN", "program": "dft", "energy_above_hull_meV_per_atom": 59, "magnetic_order": "none"}, "notes_on_the_results": {"notes": ["The plasma frequency is 2.10 eV in the ab plane and 2.57 along c, with a root mean square of 2.27. On their own k-mesh, these sums have 0.15 states per eV and atom at the Fermi level.", "The resistivity times λ is 45.6 × 10⁻¹⁶ Ω m² in the ab plane and 49.0 along c, with a harmonic mean of 46.7."]}, "run_times": {"this_property": ["r²SCAN single point with band energies, 4 runs (5 atoms, 640 k-points): from 12 s (bands at 115 k-points) to 14 s (bands at 270 k-points) on 4 vCPUs (Intel Xeon), summing to 51 s.", "r²SCAN single point with band energies (5 atoms, 640 k-points, bands at 693 k-points): 10 s on 16 vCPUs (Intel Xeon).", "BoltzTraP2, band interpolation and Boltzmann transport, 3 runs (5 atoms): from 6 s (5 bands, 270 irreducible k-points) to 9 s (6 bands, 693 irreducible k-points) on 4 vCPUs (AMD EPYC), summing to 22 s.", "Together these used 7.5 vCPU-minutes."]}}